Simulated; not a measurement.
{"formula": "AgAlCl4", "space_group": "I-4", "property": "spin–orbit splittings at the band edges", "method": {"name": "r²SCAN with spin–orbit coupling", "program": "dft", "known_error": "In our tests on 11 semiconductors with no atom heavier than tellurium, r²SCAN's split-off energies were typically 5% under the measured ones (in Carrier and Wei, arXiv:cond-mat/0403409), while its gaps are usually too narrow, and its spin splittings have had only one test against measurement (Sakano et al., arXiv:1205.3005)."}, "notes": ["The bands, and so the gap, were made self-consistent with spin–orbit coupling, with no atom moved.", "Coordinates of k are in the reciprocal axes of the conventional cell.", "The remaining notes are on the crystal's structure and ground state.", "r²SCAN+rVV10 puts Cu's and Ag's filled d levels too high, so such a compound's gap is typically 1 to 2 eV too narrow, and can close."], "structure": {"cell": {"a": 5.56, "c": 10.304}, "sites": [["Ag", "2a", 0, 0, 0], ["Al", "2c", 0, 0.5, 0.25], ["Cl", "8g", 0.1994, 0.2487, 0.3664]], "relaxed_in": "r²SCAN+rVV10", "starting_structure": "a calculated one, made by putting other elements into a structure from the Materials Project or the Crystallography Open Database and relaxing it with the learned potential PET-OMat"}, "values": {"r²SCAN_gap_without_the_coupling_eV": 4.17, "r²SCAN_gap_with_the_coupling_eV": 4.11, "valence_top_at": "near k = (0.44, 0.54, 0.02)", "conduction_bottom_at": "Γ", "valence_spin_splitting_meV": 29, "valence_spin_splitting_coefficient_α_eV_Å": 0.18, "conduction_spin_splitting_meV": 0, "conduction_spin_splitting_coefficient_α_eV_Å": "under 0.05"}, "ground_state": {"method": "r²SCAN+rVV10", "program": "dft", "energy_above_hull_meV_per_atom": 14, "magnetic_order": "none"}, "notes_on_the_results": {"notes": ["Without the coupling, the valence edge at the zone-boundary point k = (0.5, 0.5, 0) has three levels within 294 meV. With it, the second pair of levels there lies 154 meV lower than the first, and the third 307 meV lower. The closest fit to one threefold level has a split-off energy of 102 meV, with the reverse of the coupling's sign in p orbitals. That doesn't count as a value, since the fit misses one of the levels by 12 meV.", "Without the coupling, the conduction edge isn't a threefold level that lies clear of the other bands, so it gets no split-off energy.", "Spins at the valence edge: the band's two branches lie 29 meV apart. The edge lies 0.086 Å⁻¹ from the zone-boundary point k = (0.5, 0.5, 0), where time reversal makes them meet, and 8.6 meV higher than the band there. Near that point they part by 2αk, with a linear coefficient α of 0.18 eV Å roughly along [3 −1 0], 0.14 along [0 0 1], and next to nothing at right angles to both. The spins turn the opposite way to k as k goes round the point, in Dresselhaus's pattern. Their component along any one axis makes up at most 73% of their squared length, with each direction of k weighted by its splitting squared. The points that are equivalent to it, or nearly, have other axes, and over them all the share is 37%. Rashba's pattern makes up 8% of the spins' squared length, with the same weights.", "Spins at the conduction edge: the band's two branches lie within 1 meV of each other. Near Γ they have no splitting that is linear in k, or one with a coefficient under 0.05 eV Å.", "The remaining notes are on the crystal's structure and ground state.", "The crystal lies 14 meV per atom above another structure of this formula, one from our own calculations in space group P2_1/c."]}, "run_times": {"this_property": ["r²SCAN single point, 2 runs (6 atoms): 9 s (4×4×4 k-mesh) and 24 s (245 k-points) on 4 vCPUs (Intel Xeon).", "r²SCAN single point with band energies, 2 runs (6 atoms, 4×4×4 k-mesh): 4 s (bands at 8 k-points) and 6 s (bands at 81 k-points) on 4 vCPUs (AMD EPYC).", "r²SCAN+SOC single point with band energies (6 atoms, 4×4×4 k-mesh, with a search for the band edges over many further k-points): 12 s on 16 vCPUs (Intel Xeon).", "Together these used 6.1 vCPU-minutes."]}}